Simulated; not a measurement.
{"formula": "La6P2Te3S", "space_group": "C2/m", "property": "electric field gradients and quadrupole couplings", "method": {"name": "r²SCAN+rVV10", "program": "dft", "known_error": "In our tests on 74 crystals, 83 quadrupole couplings of various elements lay typically 10% from the measured ones, and within 25% four times in five, though small ones can be far off."}, "notes": ["The gradients are for atoms at rest. Vzz is the tensor's principal value of largest size. A coupling is the size of eQVzz/h, for the isotope's tabulated quadrupole moment Q (Stone, IAEA, INDC(NDS)-0833, 2021). A site's number counts its element's sites in the structure's order.", "Spin–orbit coupling is left out, which can move the gradients at and beside Te. In our tests it moved some heavy elements' by next to nothing, and Bi's in Bi₂Se₃ by over half."], "caution": "Some of these results are doubtful; see the notes after them.", "values": {"sites": {"La1": {"Vzz_1e21_V_per_m2": 4.51, "asymmetry": 0.19, "Vzz_axis": "along its bonds to S and Te", "isotope": "139La", "quadrupole_coupling_size_MHz": 22.5, "highest_NQR_line_MHz": 4.8}, "La2": {"Vzz_1e21_V_per_m2": 0.67, "asymmetry": 0.19, "Vzz_axis": "at 53° to its shortest bond (to P)", "isotope": "139La", "quadrupole_coupling_size_MHz": 3.32, "highest_NQR_line_MHz": 0.71}, "La3": {"Vzz_1e21_V_per_m2": -4.39, "asymmetry": 0.02, "Vzz_axis": "along its bonds to P and Te", "isotope": "139La", "quadrupole_coupling_size_MHz": 21.9, "highest_NQR_line_MHz": 4.69}, "P": {"Vzz_1e21_V_per_m2": 0.33, "asymmetry": 0.44}, "Te1": {"Vzz_1e21_V_per_m2": 2.82, "asymmetry": 0.26}, "Te2": {"Vzz_1e21_V_per_m2": 2.12, "asymmetry": 0.12}, "S": {"Vzz_1e21_V_per_m2": -0.25, "asymmetry": 0.52, "isotope": "33S", "quadrupole_coupling_size_MHz": 0.418, "highest_NQR_line_MHz": 0.218}}}, "structure": {"cell": {"a": 19.37, "b": 4.34, "c": 8.921, "beta": 105.58}, "sites": [["La", "4i", 0.1597, 0, 0.6036], ["La", "4i", 0.1744, 0, 0.0643], ["La", "4i", 0.4916, 0, 0.268], ["P", "4i", 0.3337, 0, 0.1677], ["Te", "2a", 0, 0, 0], ["Te", "4i", 0.3336, 0, 0.6662], ["S", "2c", 0, 0, 0.5]], "relaxed_in": "r²SCAN+rVV10", "starting_structure": "a calculated one from the Alexandria database"}, "ground_state": {"method": "r²SCAN+rVV10", "program": "dft", "energy_above_hull_meV_per_atom": 1, "magnetic_order": "none"}, "notes_on_the_results": {"notes": ["At La2, a coarser mesh of k-points changes the gradient by 7%.", "At P, Te1, Te2 and S, a coarser mesh of k-points may change the gradient by up to a quarter, or by 0.04 × 10²¹ V/m² where it is small."]}, "run_times": {"this_property": ["r²SCAN+rVV10 single point with electric field gradients, 2 runs (12 atoms): 19 s (288 k-points) and 27 s (525 k-points) on 16 vCPUs (AMD EPYC)."]}}